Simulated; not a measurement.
{"formula": "GaSb", "space_group": "P6_3mc", "property": "point defect", "of": {"defect": "Sb on Ga's site"}, "method": {"name": "r²SCAN+rVV10 supercell at one k-point, searched from several starting structures in PBEsol, corrected for its size, and set against HSE06's band edges", "program": "VASP 6.6.1, with our DFT code for the band edges and the permittivity, and pydefect 0.10.1 for the correction"}, "notes": ["Charges from +2 to 0 were calculated, in a supercell of 48 atoms whose images lie 11.2 Å apart. There, at one mean-value k-point, away from Γ, VASP relaxed twelve defect structures with PBEsol, and then, with r²SCAN+rVV10, the best at each charge that the defect held. A relaxation stops, often at its first step in the second functional, once it is predicted to gain under 4 meV more in the first or 8 meV in the second, and that gain is counted. One that runs out of steps may have up to 50 meV left. The size correction (after Kumagai and Oba) uses a static permittivity of 14.8 to 15.3 by axis. Across a direct gap of only 0.45 eV that permittivity may be too large, and so the correction too small.", "The remaining notes are on the crystal's structure and ground state.", "The ground state's two gaps alone don't show whether spin–orbit coupling has inverted the bands.", "With spin–orbit coupling a gap in r²SCAN+rVV10 is usually too narrow, unless the bands are inverted, so it needn't be nearer the real one than the gap without."], "caution": "Some of these results are doubtful; see the notes after them.", "values": {"host_band_gap_eV": 0.74, "stable_charges": [2, 1, 0], "further_charges_may_be_stable": true, "transition_levels": [{"charges": "+2/+1", "above_valence_band_eV": 0.1, "below_conduction_band_eV": 0.64}, {"charges": "+1/0", "above_valence_band_eV": 0.34, "below_conduction_band_eV": 0.4}], "formation_energy_with_fermi_level_at_valence_band_top_eV": {"+2": 1.21, "+1": 1.31, "0": 1.65}, "formation_energy_with_fermi_level_in_mid_gap_eV": 1.65, "growth_for_these_energies": {"favours_the_defect": "most", "chemical_potentials_from_elements_at_0_K_eV": {"Sb": 0.0, "Ga": -0.39}, "in_equilibrium_with": ["elemental Sb"]}, "opposite_growth": {"chemical_potentials_from_elements_at_0_K_eV": {"Sb": -0.39, "Ga": 0.0}, "in_equilibrium_with": ["elemental Ga"], "adds_to_formation_energy_eV": 0.78}, "unpaired_electrons": {"+2": 0, "+1": 1, "0": 0}, "capture_of_a_carrier": {"charge_before": 1, "captures": "electron", "zero_phonon_line_eV": 0.4, "relaxation_energy_eV": 0.2, "mean_phonon_energy_meV": null, "huang_rhys_factor": null, "classical_barrier_to_nonradiative_capture_eV": null, "emission_peak_if_radiative_eV": null, "emission_width_at_300_K_eV": null}}, "structure": {"cell": {"a": 4.301, "c": 7.094}, "sites": [["Ga", "2b", "1/3", "2/3", 0], ["Sb", "2b", "1/3", "2/3", 0.3737]], "relaxed_in": "r²SCAN+rVV10", "starting_structure": "a calculated one from the Materials Project"}, "ground_state": {"method": "r²SCAN+rVV10", "program": "our DFT code", "energy_above_hull_meV_per_atom": 12, "magnetic_order": "none"}, "notes_on_the_results": {"notes": ["Aligned by the mean electrostatic potential, HSE06's valence-band top lies 0.13 eV below r²SCAN+rVV10's, and its conduction-band bottom 0.20 eV above r²SCAN+rVV10's, whose gap is 0.41 eV with the supercell's settings. These values leave out spin–orbit coupling, which narrows the ground state's gap by 0.23 eV. Unless it is said below, a deep level stays put while those edges move, so its depth changes by that edge's shift.", "At a charge of +2, it has 4 Sb at 2.83 Å, where Ga had 4 Sb at 2.64 Å. At a charge of +1, with one unpaired electron and 75% of the atoms' spin on five Sb, it has 4 Sb at 2.86 to 2.89 Å, where Ga had 4 Sb at 2.64 Å. At a charge of 0, it has 3 Sb at 2.81 Å and 2 Ga at 3.28 to 3.34 Å, where Ga had 4 Sb at 2.64 Å (of which 1 Sb is now 3.94 Å away), and lies 1.7 Å off the site.", "At a charge of +1 the defect can capture an electron from the conduction-band bottom, which frees 0.40 eV. The atoms then rearrange, by 19.9 amu^½ Å in mass-weighted distance, and give 0.20 eV to phonons, so the emission peaks at 0.21 eV. An atom moves by 1.5 Å or more, so that distance is too long if a like site lies nearer. By the forces that set off that motion, the phonons' mean energy is 12 meV, and so the Huang–Rhys factor is 17. That makes the band 0.11 eV wide at half its height in the cold, and 0.24 eV at 300 K. The two states' parabolas cross 0.05 eV up, which is the classical barrier to capture without light. Any error in HSE06's gap passes into these energies. One pair of parabolas doesn't describe so long a move, so the phonons' energy, the Huang–Rhys factor and the barrier can't be trusted. By these energies so much of what the capture frees goes to phonons that it would hardly give light, so its peak and width are only for information. In our tests in GaN, this method's emission peaks were 0.15 to 0.9 eV too low.", "No run was made at a negative charge, since the search stops where PBEsol shows no level of the defect's own for more electrons, so such a state isn't ruled out. That near the valence-band top, and at so high a charge, (+2/+1) may not lie in the gap at all, given the error of the correction for the cell's size.", "The level (+2/+1) lies inside r²SCAN's own valence band, and would leave the gap if it moved with that edge to HSE06's. The charge +1 is stable by only 0.12 eV, which is within this method's error, so it may not be stable at all. Only the nearest neighbours are listed, so longer bonds may be left out.", "The remaining notes are on the crystal's structure and ground state.", "The crystal lies 12 meV per atom above another structure of this formula, one from the Materials Project in space group F-43m.", "In r²SCAN+rVV10, a gap as narrow as this crystal's is often half the real one, or less."], "on_the_method": {"known_error": "This sort of defect wasn't checked systematically, but donors' levels deeper than 0.1 eV were 0.4 eV from measured ones on average, and anion vacancies' 0.6 eV; formation energies were 0.5 eV off for Schottky and Frenkel pairs, nearly all in halides, and a like calculation of neutral oxygen vacancies was 0.8 eV off."}}, "run_times": {"this_property": ["Our DFT code, r²SCAN single point, 2 runs (4 atoms): 6 s (108 k-points) and 9 s (486 k-points) on 4 vCPUs.", "Our DFT code, r²SCAN single point with band energies, 2 runs (4 atoms, 245 k-points): 7 s (bands at 15 k-points) and 12 s (bands at 112 k-points) on 4 vCPUs (Intel Xeon).", "Our DFT code, HSE06 single point with band energies (4 atoms, 196 k-points, bands at 2 k-points): 27 s on 16 vCPUs (AMD EPYC).", "Our DFT code, r²SCAN single point with band energies (4 atoms, 196 k-points, bands at 4 k-points): 6 s on 4 vCPUs (AMD EPYC).", "Our DFT code, r²SCAN DFPT Γ-point phonons, permittivity and Born charges with their ground state (4 atoms, 486 k-points, 1,568-point k-mesh for the density and further k-points of its own for the field's response): 68 s on 16 vCPUs (AMD EPYC).", "pydefect, finite-size charge corrections, 10 runs: 2 to 3 s each on 4 vCPUs (AMD EPYC), summing to 23 s.", "Its runs, timed or not, include those on the perfect crystal, and any on an element, but not those behind its hull of competing phases."]}}